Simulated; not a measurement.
{"material": "amorphous Ca₀.₆Si₀.₄O₁.₂N₀.₁₃ on 4H-SiC", "family": "amorphous insulators on GaN and silicon carbide", "design": {"channel": "4H-SiC", "host": "Ca", "guest": "Si", "share": 0.4, "nitrogen": 0.1}, "what": "one periodic stack of amorphous Ca₀.₆Si₀.₄O₁.₂N₀.₁₃ and 4H-SiC(0001), with two interfaces", "formula": "Ca28C120H24N8O66Si139", "method": "Quenched from the melt with the learned potential PET-MAD, and partly relaxed in r²SCAN with the channel's inner planes held. The barriers use this stack's line-up, HSE06 edges for the channel, and dielectric-dependent PBE0 edges for the vibrating glass. The channel is two mirrored halves, whose backs are capped with hydrogen and face each other across a gap.", "check_against_measurements": {"summary": "Barriers for holes were compared with 18 photoemission values from three groups, mostly of simple oxides on GaN. A change of insulator within one group's values was 0.63 eV off, against 1.03 eV for predicting no change, but among the metal oxides alone it was hardly better than predicting no change. Barriers for electrons failed the same check (1.6 eV off, no better than no change), and oxynitrides, the interface's own dipole and the other properties are unchecked.", "properties": {"barrier for holes": {"bar": "missed, with an error in a change of 0.63 eV, where 0.5 was allowed and predicting no change gives 1.03", "least_change_taken_as_resolved": "0.65 eV"}}, "failed": {"barrier for electrons": "an error in a change of 1.63 eV, against a bar of 0.50 and 1.60 for predicting no change"}}, "known_limit": "Against 12 measured cases on GaN and SiC, ten of this method's conduction edges were within about 0.8 eV, as often high as low. MgO's was about 3 eV too low, and that of an oxide of Al and Ti 1.5 eV too high. So a change in the barrier for electrons between insulators was no better than predicting none.", "caveats": ["By our own rule, a cell is partly crystallised if its cations' strongest Bragg peak is over half a perfect crystal's. Glassy ones have 0.15 to 0.4 of it, and some lie between.", "The hybrid's gaps of these glasses can miss those of real films by about 2 eV either way. Silica's is 9.9 eV against a measured 8.9 (Afanas'ev and Stesmans, 2000), and MgO's barriers on GaN are 2.3 eV for holes and 0.1 for electrons, against a measured 1.2 and 2.8 (Supardan and colleagues, 2019)."], "quench_ps": 13.8, "partly_crystallised": false, "strongest_bragg_peak_of_the_cations": 0.17, "barriers_ev": {"electrons": 0.313, "holes": 2.554}, "r2scan_gap_at_one_k_point_ev": 2.178, "largest_force_left_ev_angstrom": 0.127, "structure_from_learned_potential": {"lattice_angstrom": [[9.228, 5.328, 0.0], [-9.228, 5.328, 0.0], [0.0, 0.0, 48.666]], "sites_fractional": [["Si", 0.0015, 0.5029, 0.5629], ["Si", 0.1688, 0.8393, 0.5623], ["Si", 0.0028, 0.0046, 0.5641], ["Si", 0.1677, 0.3374, 0.5658], ["Si", 0.3339, 0.6691, 0.5616], ["Si", 0.3349, 0.1705, 0.5629], ["Si", 0.5017, 0.505, 0.5606], ["Si", 0.6681, 0.8369, 0.5622], ["Si", 0.4998, 0.003, 0.5639], ["Si", 0.6729, 0.3372, 0.564], ["Si", 0.8325, 0.6708, 0.5616], ["Si", 0.8313, 0.1683, 0.5648], ["C", 0.1675, 0.6712, 0.55], ["C", 0.3345, 0.0042, 0.5498], ["C", 0.1692, 0.1731, 0.5507], ["C", 0.3326, 0.5014, 0.5499], ["C", 0.5008, 0.8361, 0.5504], ["C", 0.5026, 0.3362, 0.5509], ["C", 0.6677, 0.6709, 0.5484], ["C", 0.8351, 0.0031, 0.5509], ["C", 0.6666, 0.1682, 0.5503], ["C", 0.8367, 0.5053, 0.5502], ["C", 0.0009, 0.8362, 0.5501], ["C", 0.0004, 0.3351, 0.5511], ["Si", 0.1665, 0.6675, 0.5112], ["Si", 0.3335, 0.0008, 0.5113], ["Si", 0.1668, 0.1683, 0.5119], ["Si", 0.3324, 0.4994, 0.5112], ["Si", 0.5004, 0.834, 0.5114], ["Si", 0.5001, 0.3329, 0.5116], ["Si", 0.667, 0.6677, 0.5104], ["Si", 0.8339, 0.001, 0.5118], ["Si", 0.6667, 0.1669, 0.5118], ["Si", 0.834, 0.5006, 0.5114], ["Si", 0.0002, 0.8339, 0.5113], ["Si", 0.9999, 0.3331, 0.5121], ["C", 0.1667, 0.5, 0.4985], ["C", 0.3333, 0.8333, 0.4985], ["C", 0.1667, 1.0, 0.4985], ["C", 0.3333, 0.3333, 0.4985], ["C", 0.5, 0.6667, 0.4985], ["C", 0.5, 0.1667, 0.4985], ["C", 0.6667, 0.5, 0.4985], ["C", 0.8333, 0.8333, 0.4985], ["C", 0.6667, 1.0, 0.4985], ["C", 0.8333, 0.3333, 0.4985], ["C", 0.0, 0.6667, 0.4985], ["C", 0.0, 0.1667, 0.4985], ["Si", 0.1667, 0.5, 0.4596], ["Si", 0.3333, 0.8333, 0.4596], ["Si", 0.1667, 1.0, 0.4596], ["Si", 0.3333, 0.3333, 0.4596], ["Si", 0.5, 0.6667, 0.4596], ["Si", 0.5, 0.1667, 0.4596], ["Si", 0.6667, 0.5, 0.4596], ["Si", 0.8333, 0.8333, 0.4596], ["Si", 0.6667, 1.0, 0.4596], ["Si", 0.8333, 0.3333, 0.4596], ["Si", 0.0, 0.6667, 0.4596], ["Si", 0.0, 0.1667, 0.4596], ["C", 0.1667, 0.6667, 0.4467], ["C", 0.3333, 0.0, 0.4467], ["C", 0.1667, 0.1667, 0.4467], ["C", 0.3333, 0.5, 0.4467], ["C", 0.5, 0.8333, 0.4467], ["C", 0.5, 0.3333, 0.4467], ["C", 0.6667, 0.6667, 0.4467], ["C", 0.8333, 0.0, 0.4467], ["C", 0.6667, 0.1667, 0.4467], ["C", 0.8333, 0.5, 0.4467], ["C", 0.0, 0.8333, 0.4467], ["C", 0.0, 0.3333, 0.4467], ["Si", 0.1667, 0.6667, 0.4079], ["Si", 0.3333, 0.0, 0.4079], ["Si", 0.1667, 0.1667, 0.4079], ["Si", 0.3333, 0.5, 0.4079], ["Si", 0.5, 0.8333, 0.4079], ["Si", 0.5, 0.3333, 0.4079], ["Si", 0.6667, 0.6667, 0.4079], ["Si", 0.8333, 0.0, 0.4079], ["Si", 0.6667, 0.1667, 0.4079], ["Si", 0.8333, 0.5, 0.4079], ["Si", 0.0, 0.8333, 0.4079], ["Si", 0.0, 0.3333, 0.4079], ["C", 1.0, 0.5, 0.3951], ["C", 0.1667, 0.8333, 0.3951], ["C", 0.0, 0.0, 0.3951], ["C", 0.1667, 0.3333, 0.3951], ["C", 0.3333, 0.6667, 0.3951], ["C", 0.3333, 0.1667, 0.3951], ["C", 0.5, 0.5, 0.3951], ["C", 0.6667, 0.8333, 0.3951], ["C", 0.5, 1.0, 0.3951], ["C", 0.6667, 0.3333, 0.3951], ["C", 0.8333, 0.6667, 0.3951], ["C", 0.8333, 0.1667, 0.3951], ["Si", 1.0, 0.5, 0.3562], ["Si", 0.1667, 0.8333, 0.3562], ["Si", 0.0, 0.0, 0.3562], ["Si", 0.1667, 0.3333, 0.3562], ["Si", 0.3333, 0.6667, 0.3562], ["Si", 0.3333, 0.1667, 0.3562], ["Si", 0.5, 0.5, 0.3562], ["Si", 0.6667, 0.8333, 0.3562], ["Si", 0.5, 1.0, 0.3562], ["Si", 0.6667, 0.3333, 0.3562], ["Si", 0.8333, 0.6667, 0.3562], ["Si", 0.8333, 0.1667, 0.3562], ["C", 0.1667, 0.6667, 0.3432], ["C", 0.3333, 0.0, 0.3432], ["C", 0.1667, 0.1667, 0.3432], ["C", 0.3333, 0.5, 0.3432], ["C", 0.5, 0.8333, 0.3432], ["C", 0.5, 0.3333, 0.3432], ["C", 0.6667, 0.6667, 0.3432], ["C", 0.8333, 0.0, 0.3432], ["C", 0.6667, 0.1667, 0.3432], ["C", 0.8333, 0.5, 0.3432], ["C", 0.0, 0.8333, 0.3432], ["C", 0.0, 0.3333, 0.3432], ["H", 0.1667, 0.6667, 0.3212], ["H", 0.3333, 0.0, 0.3212], ["H", 0.1667, 0.1667, 0.3212], ["H", 0.3333, 0.5, 0.3212], ["H", 0.5, 0.8333, 0.3212], ["H", 0.5, 0.3333, 0.3212], ["H", 0.6667, 0.6667, 0.3212], ["H", 0.8333, 0.0, 0.3212], ["H", 0.6667, 0.1667, 0.3212], ["H", 0.8333, 0.5, 0.3212], ["H", 0.0, 0.8333, 0.3212], ["H", 0.0, 0.3333, 0.3212], ["Si", 0.9989, 0.4994, 0.0022], ["Si", 0.1632, 0.8313, 0.9982], ["Si", 0.0002, 0.9982, 0.9986], ["Si", 0.169, 0.3373, 0.9983], ["Si", 0.3284, 0.6656, 0.9985], ["Si", 0.3349, 0.1669, 0.9999], ["Si", 0.5019, 0.5014, 0.0006], ["Si", 0.6697, 0.8374, 0.9986], ["Si", 0.4961, 0.9992, 0.9968], ["Si", 0.664, 0.3305, 0.003], ["Si", 0.8335, 0.6683, 0.0034], ["Si", 0.8371, 0.1675, 0.9973], ["C", 0.1645, 0.6662, 0.0128], ["C", 0.3318, 0.9977, 0.0122], ["C", 0.1664, 0.1677, 0.0117], ["C", 0.3342, 0.5019, 0.0125], ["C", 0.499, 0.8336, 0.011], ["C", 0.4997, 0.3339, 0.0139], ["C", 0.6672, 0.6701, 0.0133], ["C", 0.8351, 0.0019, 0.0121], ["C", 0.6663, 0.1633, 0.0116], ["C", 0.8322, 0.4991, 0.0147], ["C", 0.0004, 0.834, 0.0133], ["C", 0.0001, 0.3332, 0.0124], ["Si", 0.1667, 0.667, 0.0516], ["Si", 0.3333, 0.9992, 0.051], ["Si", 0.1662, 0.1668, 0.0509], ["Si", 0.3333, 0.5005, 0.0513], ["Si", 0.4998, 0.8336, 0.0506], ["Si", 0.4992, 0.3331, 0.0522], ["Si", 0.6666, 0.668, 0.052], ["Si", 0.8336, 0.0006, 0.051], ["Si", 0.6662, 0.1648, 0.0511], ["Si", 0.8333, 0.4998, 0.0529], ["Si", 0.0009, 0.8344, 0.0518], ["Si", 0.9999, 0.3327, 0.0514], ["C", 0.1667, 0.5, 0.0646], ["C", 0.3333, 0.8333, 0.0646], ["C", 0.1667, 1.0, 0.0646], ["C", 0.3333, 0.3333, 0.0646], ["C", 0.5, 0.6667, 0.0646], ["C", 0.5, 0.1667, 0.0646], ["C", 0.6667, 0.5, 0.0646], ["C", 0.8333, 0.8333, 0.0646], ["C", 0.6667, 1.0, 0.0646], ["C", 0.8333, 0.3333, 0.0646], ["C", 0.0, 0.6667, 0.0646], ["C", 0.0, 0.1667, 0.0646], ["Si", 0.1667, 0.5, 0.1035], ["Si", 0.3333, 0.8333, 0.1035], ["Si", 0.1667, 1.0, 0.1035], ["Si", 0.3333, 0.3333, 0.1035], ["Si", 0.5, 0.6667, 0.1035], ["Si", 0.5, 0.1667, 0.1035], ["Si", 0.6667, 0.5, 0.1035], ["Si", 0.8333, 0.8333, 0.1035], ["Si", 0.6667, 1.0, 0.1035], ["Si", 0.8333, 0.3333, 0.1035], ["Si", 0.0, 0.6667, 0.1035], ["Si", 0.0, 0.1667, 0.1035], ["C", 0.1667, 0.6667, 0.1164], ["C", 0.3333, 0.0, 0.1164], ["C", 0.1667, 0.1667, 0.1164], ["C", 0.3333, 0.5, 0.1164], ["C", 0.5, 0.8333, 0.1164], ["C", 0.5, 0.3333, 0.1164], ["C", 0.6667, 0.6667, 0.1164], ["C", 0.8333, 0.0, 0.1164], ["C", 0.6667, 0.1667, 0.1164], ["C", 0.8333, 0.5, 0.1164], ["C", 0.0, 0.8333, 0.1164], ["C", 0.0, 0.3333, 0.1164], ["Si", 0.1667, 0.6667, 0.1552], ["Si", 0.3333, 0.0, 0.1552], ["Si", 0.1667, 0.1667, 0.1552], ["Si", 0.3333, 0.5, 0.1552], ["Si", 0.5, 0.8333, 0.1552], ["Si", 0.5, 0.3333, 0.1552], ["Si", 0.6667, 0.6667, 0.1552], ["Si", 0.8333, 0.0, 0.1552], ["Si", 0.6667, 0.1667, 0.1552], ["Si", 0.8333, 0.5, 0.1552], ["Si", 0.0, 0.8333, 0.1552], ["Si", 0.0, 0.3333, 0.1552], ["C", 1.0, 0.5, 0.168], ["C", 0.1667, 0.8333, 0.168], ["C", 0.0, 0.0, 0.168], ["C", 0.1667, 0.3333, 0.168], ["C", 0.3333, 0.6667, 0.168], ["C", 0.3333, 0.1667, 0.168], ["C", 0.5, 0.5, 0.168], ["C", 0.6667, 0.8333, 0.168], ["C", 0.5, 1.0, 0.168], ["C", 0.6667, 0.3333, 0.168], ["C", 0.8333, 0.6667, 0.168], ["C", 0.8333, 0.1667, 0.168], ["Si", 1.0, 0.5, 0.2069], ["Si", 0.1667, 0.8333, 0.2069], ["Si", 0.0, 0.0, 0.2069], ["Si", 0.1667, 0.3333, 0.2069], ["Si", 0.3333, 0.6667, 0.2069], ["Si", 0.3333, 0.1667, 0.2069], ["Si", 0.5, 0.5, 0.2069], ["Si", 0.6667, 0.8333, 0.2069], ["Si", 0.5, 1.0, 0.2069], ["Si", 0.6667, 0.3333, 0.2069], ["Si", 0.8333, 0.6667, 0.2069], ["Si", 0.8333, 0.1667, 0.2069], ["C", 0.1667, 0.6667, 0.2199], ["C", 0.3333, 0.0, 0.2199], ["C", 0.1667, 0.1667, 0.2199], ["C", 0.3333, 0.5, 0.2199], ["C", 0.5, 0.8333, 0.2199], ["C", 0.5, 0.3333, 0.2199], ["C", 0.6667, 0.6667, 0.2199], ["C", 0.8333, 0.0, 0.2199], ["C", 0.6667, 0.1667, 0.2199], ["C", 0.8333, 0.5, 0.2199], ["C", 0.0, 0.8333, 0.2199], ["C", 0.0, 0.3333, 0.2199], ["H", 0.1667, 0.6667, 0.2419], ["H", 0.3333, 0.0, 0.2419], ["H", 0.1667, 0.1667, 0.2419], ["H", 0.3333, 0.5, 0.2419], ["H", 0.5, 0.8333, 0.2419], ["H", 0.5, 0.3333, 0.2419], ["H", 0.6667, 0.6667, 0.2419], ["H", 0.8333, 0.0, 0.2419], ["H", 0.6667, 0.1667, 0.2419], ["H", 0.8333, 0.5, 0.2419], ["H", 0.0, 0.8333, 0.2419], ["H", 0.0, 0.3333, 0.2419], ["Si", 0.3011, 0.3464, 0.8976], ["Ca", 0.1337, 0.4997, 0.9358], ["O", 0.9246, 0.9539, 0.6548], ["O", 0.1868, 0.0054, 0.6426], ["N", 0.1735, 0.3607, 0.6016], ["O", 0.7398, 0.2826, 0.7894], ["Si", 0.1957, 0.1673, 0.7584], ["O", 0.6773, 0.8393, 0.9646], ["O", 0.216, 0.2571, 0.7298], ["O", 0.6271, 0.8017, 0.906], ["O", 0.0434, 0.413, 0.7564], ["N", 0.9152, 0.7077, 0.8886], ["Si", 0.6479, 0.2278, 0.8731], ["Ca", 0.7766, 0.9624, 0.8665], ["Si", 0.008, 0.8873, 0.8806], ["N", 0.6036, 0.6927, 0.8526], ["O", 0.9552, 0.901, 0.8497], ["O", 0.7896, 0.4957, 0.9264], ["Ca", 0.4097, 0.4677, 0.7193], ["Ca", 0.5569, 0.3089, 0.7686], ["O", 0.9717, 0.4976, 0.9672], ["Ca", 0.9539, 0.1857, 0.7387], ["O", 0.6928, 0.3474, 0.5964], ["Si", 0.3195, 0.1208, 0.8651], ["O", 0.5193, 0.528, 0.5944], ["O", 0.6421, 0.629, 0.6398], ["Ca", 0.842, 0.8078, 0.9362], ["Ca", 0.0027, 0.3426, 0.7997], ["Ca", 0.6479, 0.1563, 0.6261], ["N", 0.5177, 0.134, 0.6844], ["Si", 0.4841, 0.9629, 0.6828], ["O", 0.6506, 0.2145, 0.8393], ["Ca", 0.0994, 0.6357, 0.6773], ["Si", 0.6621, 0.6732, 0.6086], ["O", 0.8607, 0.1138, 0.8286], ["O", 0.5966, 0.3298, 0.6434], ["O", 0.0127, 0.3918, 0.7025], ["O", 0.3158, 0.276, 0.8683], ["O", 0.6823, 0.3524, 0.9687], ["Si", 0.8365, 0.2952, 0.6918], ["O", 0.8318, 0.6469, 0.969], ["N", 0.0245, 0.0088, 0.5983], ["O", 0.0057, 0.5047, 0.8975], ["O", 0.4682, 0.3549, 0.6861], ["Ca", 0.4863, 0.6608, 0.9433], ["O", 0.8349, 0.1941, 0.6666], ["O", 0.7034, 0.0039, 0.7593], ["O", 0.3228, 0.1561, 0.5977], ["O", 0.1655, 0.35, 0.9651], ["O", 0.9896, 0.7297, 0.6523], ["Ca", 0.3919, 0.3828, 0.8251], ["Ca", 0.7069, 0.7899, 0.7452], ["O", 0.6633, 0.8154, 0.5963], ["Ca", 0.0696, 0.1648, 0.9366], ["O", 0.2935, 0.2253, 0.9188], ["O", 0.1912, 0.978, 0.8821], ["Ca", 0.5084, 0.3513, 0.9385], ["Ca", 0.7887, 0.6475, 0.8433], ["Si", 0.1685, 0.5118, 0.6104], ["O", 0.1499, 0.3481, 0.9003], ["O", 0.8239, 0.1609, 0.5979], ["Si", 0.7423, 0.3598, 0.8187], ["Ca", 0.9761, 0.1541, 0.6269], ["O", 0.1688, 0.3533, 0.8278], ["Ca", 0.6732, 0.0275, 0.9361], ["O", 0.896, 0.9789, 0.7169], ["Ca", 0.0241, 0.3649, 0.8628], ["N", 0.4485, 0.5134, 0.9031], ["Ca", 0.072, 0.1012, 0.8216], ["Ca", 0.3417, 0.8266, 0.6276], ["O", 0.5151, 0.5071, 0.9674], ["Ca", 0.3132, 0.8175, 0.7312], ["Si", 0.0307, 0.8918, 0.6595], ["O", 0.3528, 0.1753, 0.9671], ["O", 0.1561, 0.0076, 0.7419], ["Si", 0.0049, 0.9169, 0.7228], ["O", 0.3067, 0.8526, 0.6844], ["O", 0.6095, 0.5325, 0.7435], ["O", 0.0223, 0.5133, 0.5971], ["O", 0.3129, 0.6566, 0.5955], ["O", 0.6473, 0.4399, 0.8149], ["O", 0.7632, 0.2016, 0.7211], ["O", 0.153, 0.8236, 0.9653], ["Ca", 0.2897, 0.9962, 0.9386], ["O", 0.0696, 0.6357, 0.7252], ["O", 0.1821, 0.5672, 0.6414], ["Si", 0.5924, 0.3106, 0.6765], ["O", 0.5445, 0.9311, 0.6541], ["O", 0.8062, 0.6698, 0.5957], ["O", 0.4887, 0.9926, 0.5968], ["O", 0.8462, 0.1687, 0.9638], ["O", 0.2789, 0.5835, 0.7241], ["O", 0.7343, 0.4078, 0.878], ["Si", 0.5549, 0.6622, 0.8847], ["Ca", 0.8187, 0.5431, 0.7288], ["N", 0.7752, 0.4129, 0.6865], ["O", 0.3104, 0.658, 0.9652], ["Si", 0.8259, 0.4992, 0.9584], ["O", 0.9954, 0.9831, 0.9653], ["O", 0.0799, 0.917, 0.6929], ["O", 0.4732, 0.1541, 0.8808], ["O", 0.7189, 0.1448, 0.8886], ["O", 0.05, 0.1333, 0.775], ["O", 0.4946, 0.0029, 0.9628], ["Si", 0.1714, 0.008, 0.6087], ["Ca", 0.4316, 0.3865, 0.6322], ["O", 0.9557, 0.9747, 0.9015], ["Si", 0.1058, 0.5051, 0.7291], ["Ca", 0.815, 0.5227, 0.6304], ["Ca", 0.3098, 0.1181, 0.7003], ["O", 0.9019, 0.7677, 0.7377], ["O", 0.3337, 0.2415, 0.7781], ["Si", 0.8763, 0.5388, 0.8962], ["Si", 0.624, 0.0498, 0.735], ["Ca", 0.6685, 0.0567, 0.8043], ["O", 0.304, 0.1091, 0.8327], ["Ca", 0.7424, 0.9434, 0.6767], ["N", 0.558, 0.9159, 0.7107], ["O", 0.9072, 0.4544, 0.8292], ["O", 0.4974, 0.0753, 0.7479], ["O", 0.1786, 0.8636, 0.5967]]}, "structure_after_r2scan": {"lattice_angstrom": [[9.228, 5.328, 0.0], [-9.228, 5.328, 0.0], [0.0, 0.0, 48.666]], "sites_fractional": [["Si", 0.0004, 0.4998, 0.5624], ["Si", 0.1684, 0.8355, 0.562], ["Si", 0.0034, 0.0014, 0.5644], ["Si", 0.1662, 0.3353, 0.5655], ["Si", 0.3327, 0.6663, 0.5619], ["Si", 0.3332, 0.1669, 0.5624], ["Si", 0.5005, 0.5032, 0.5606], ["Si", 0.6675, 0.8332, 0.5629], ["Si", 0.4987, 0.9995, 0.5645], ["Si", 0.6658, 0.3337, 0.5642], ["Si", 0.8325, 0.6684, 0.561], ["Si", 0.8327, 0.1666, 0.5647], ["C", 0.1668, 0.6683, 0.55], ["C", 0.3345, 0.0014, 0.5499], ["C", 0.1678, 0.1701, 0.5507], ["C", 0.3322, 0.5001, 0.55], ["C", 0.5005, 0.8336, 0.551], ["C", 0.4994, 0.3338, 0.5506], ["C", 0.6671, 0.6688, 0.5484], ["C", 0.8345, 0.0003, 0.5514], ["C", 0.6659, 0.1666, 0.5512], ["C", 0.8338, 0.5006, 0.5507], ["C", 0.0008, 0.8337, 0.55], ["C", 0.9991, 0.3328, 0.5507], ["Si", 0.1664, 0.6671, 0.5111], ["Si", 0.3338, 0.0005, 0.5113], ["Si", 0.1667, 0.1679, 0.5118], ["Si", 0.3324, 0.4993, 0.5113], ["Si", 0.5003, 0.8335, 0.5116], ["Si", 0.4994, 0.3326, 0.5114], ["Si", 0.6668, 0.6675, 0.5105], ["Si", 0.8337, 0.0001, 0.512], ["Si", 0.6665, 0.1665, 0.5121], ["Si", 0.8335, 0.4995, 0.5114], ["Si", 0.0002, 0.8336, 0.5112], ["Si", 0.9997, 0.3326, 0.5118], ["C", 0.1667, 0.5, 0.4985], ["C", 0.3333, 0.8333, 0.4985], ["C", 0.1667, 1.0, 0.4985], ["C", 0.3333, 0.3333, 0.4985], ["C", 0.5, 0.6667, 0.4985], ["C", 0.5, 0.1667, 0.4985], ["C", 0.6667, 0.5, 0.4985], ["C", 0.8333, 0.8333, 0.4985], ["C", 0.6667, 1.0, 0.4985], ["C", 0.8333, 0.3333, 0.4985], ["C", 0.0, 0.6667, 0.4985], ["C", 0.0, 0.1667, 0.4985], ["Si", 0.1667, 0.5, 0.4596], ["Si", 0.3333, 0.8333, 0.4596], ["Si", 0.1667, 1.0, 0.4596], ["Si", 0.3333, 0.3333, 0.4596], ["Si", 0.5, 0.6667, 0.4596], ["Si", 0.5, 0.1667, 0.4596], ["Si", 0.6667, 0.5, 0.4596], ["Si", 0.8333, 0.8333, 0.4596], ["Si", 0.6667, 1.0, 0.4596], ["Si", 0.8333, 0.3333, 0.4596], ["Si", 0.0, 0.6667, 0.4596], ["Si", 0.0, 0.1667, 0.4596], ["C", 0.1667, 0.6667, 0.4467], ["C", 0.3333, 0.0, 0.4467], ["C", 0.1667, 0.1667, 0.4467], ["C", 0.3333, 0.5, 0.4467], ["C", 0.5, 0.8333, 0.4467], ["C", 0.5, 0.3333, 0.4467], ["C", 0.6667, 0.6667, 0.4467], ["C", 0.8333, 0.0, 0.4467], ["C", 0.6667, 0.1667, 0.4467], ["C", 0.8333, 0.5, 0.4467], ["C", 0.0, 0.8333, 0.4467], ["C", 0.0, 0.3333, 0.4467], ["Si", 0.1667, 0.6667, 0.4079], ["Si", 0.3333, 0.0, 0.4079], ["Si", 0.1667, 0.1667, 0.4079], ["Si", 0.3333, 0.5, 0.4079], ["Si", 0.5, 0.8333, 0.4079], ["Si", 0.5, 0.3333, 0.4079], ["Si", 0.6667, 0.6667, 0.4079], ["Si", 0.8333, 0.0, 0.4079], ["Si", 0.6667, 0.1667, 0.4079], ["Si", 0.8333, 0.5, 0.4079], ["Si", 0.0, 0.8333, 0.4079], ["Si", 0.0, 0.3333, 0.4079], ["C", 1.0, 0.5, 0.3951], ["C", 0.1667, 0.8333, 0.3951], ["C", 0.0, 0.0, 0.3951], ["C", 0.1667, 0.3333, 0.3951], ["C", 0.3333, 0.6667, 0.3951], ["C", 0.3333, 0.1667, 0.3951], ["C", 0.5, 0.5, 0.3951], ["C", 0.6667, 0.8333, 0.3951], ["C", 0.5, 1.0, 0.3951], ["C", 0.6667, 0.3333, 0.3951], ["C", 0.8333, 0.6667, 0.3951], ["C", 0.8333, 0.1667, 0.3951], ["Si", 1.0, 0.5, 0.3562], ["Si", 0.1667, 0.8333, 0.3562], ["Si", 0.0, 0.0, 0.3562], ["Si", 0.1667, 0.3333, 0.3562], ["Si", 0.3333, 0.6667, 0.3562], ["Si", 0.3333, 0.1667, 0.3562], ["Si", 0.5, 0.5, 0.3562], ["Si", 0.6667, 0.8333, 0.3562], ["Si", 0.5, 1.0, 0.3562], ["Si", 0.6667, 0.3333, 0.3562], ["Si", 0.8333, 0.6667, 0.3562], ["Si", 0.8333, 0.1667, 0.3562], ["C", 0.1667, 0.6667, 0.3432], ["C", 0.3333, 0.0, 0.3432], ["C", 0.1667, 0.1667, 0.3432], ["C", 0.3333, 0.5, 0.3432], ["C", 0.5, 0.8333, 0.3432], ["C", 0.5, 0.3333, 0.3432], ["C", 0.6667, 0.6667, 0.3432], ["C", 0.8333, 0.0, 0.3432], ["C", 0.6667, 0.1667, 0.3432], ["C", 0.8333, 0.5, 0.3432], ["C", 0.0, 0.8333, 0.3432], ["C", 0.0, 0.3333, 0.3432], ["H", 0.1667, 0.6667, 0.3212], ["H", 0.3333, 0.0, 0.3212], ["H", 0.1667, 0.1667, 0.3212], ["H", 0.3333, 0.5, 0.3212], ["H", 0.5, 0.8333, 0.3212], ["H", 0.5, 0.3333, 0.3212], ["H", 0.6667, 0.6667, 0.3212], ["H", 0.8333, 0.0, 0.3212], ["H", 0.6667, 0.1667, 0.3212], ["H", 0.8333, 0.5, 0.3212], ["H", 0.0, 0.8333, 0.3212], ["H", 0.0, 0.3333, 0.3212], ["Si", 0.9993, 0.4989, 0.0026], ["Si", 0.1627, 0.831, 0.9984], ["Si", 0.9962, 0.9954, 0.9995], ["Si", 0.1673, 0.3334, 0.9992], ["Si", 0.3268, 0.663, 0.9984], ["Si", 0.3305, 0.164, 0.9999], ["Si", 0.5003, 0.5002, 0.0007], ["Si", 0.6681, 0.8355, 0.9988], ["Si", 0.4975, 0.9987, 0.9975], ["Si", 0.6639, 0.3293, 0.0034], ["Si", 0.8325, 0.6662, 0.0033], ["Si", 0.8358, 0.1677, 0.9982], ["C", 0.1647, 0.6663, 0.0128], ["C", 0.3318, 0.9974, 0.012], ["C", 0.164, 0.1646, 0.0122], ["C", 0.3329, 0.5, 0.0126], ["C", 0.4975, 0.8315, 0.0109], ["C", 0.4979, 0.3317, 0.0134], ["C", 0.6666, 0.6684, 0.0132], ["C", 0.8324, 0.0004, 0.0124], ["C", 0.6655, 0.1629, 0.0123], ["C", 0.8319, 0.4982, 0.0148], ["C", 0.999, 0.8318, 0.0134], ["C", 0.0003, 0.3331, 0.0128], ["Si", 0.1669, 0.667, 0.0516], ["Si", 0.3331, 0.9991, 0.051], ["Si", 0.1659, 0.1662, 0.0512], ["Si", 0.333, 0.5, 0.0514], ["Si", 0.4994, 0.833, 0.0507], ["Si", 0.4989, 0.3326, 0.052], ["Si", 0.6665, 0.6677, 0.0519], ["Si", 0.8331, 0.0002, 0.0512], ["Si", 0.6661, 0.1648, 0.0514], ["Si", 0.8333, 0.4997, 0.053], ["Si", 0.0004, 0.8337, 0.0519], ["Si", 0.0001, 0.3327, 0.0516], ["C", 0.1667, 0.5, 0.0646], ["C", 0.3333, 0.8333, 0.0646], ["C", 0.1667, 1.0, 0.0646], ["C", 0.3333, 0.3333, 0.0646], ["C", 0.5, 0.6667, 0.0646], ["C", 0.5, 0.1667, 0.0646], ["C", 0.6667, 0.5, 0.0646], ["C", 0.8333, 0.8333, 0.0646], ["C", 0.6667, 1.0, 0.0646], ["C", 0.8333, 0.3333, 0.0646], ["C", 0.0, 0.6667, 0.0646], ["C", 0.0, 0.1667, 0.0646], ["Si", 0.1667, 0.5, 0.1035], ["Si", 0.3333, 0.8333, 0.1035], ["Si", 0.1667, 1.0, 0.1035], ["Si", 0.3333, 0.3333, 0.1035], ["Si", 0.5, 0.6667, 0.1035], ["Si", 0.5, 0.1667, 0.1035], ["Si", 0.6667, 0.5, 0.1035], ["Si", 0.8333, 0.8333, 0.1035], ["Si", 0.6667, 1.0, 0.1035], ["Si", 0.8333, 0.3333, 0.1035], ["Si", 0.0, 0.6667, 0.1035], ["Si", 0.0, 0.1667, 0.1035], ["C", 0.1667, 0.6667, 0.1164], ["C", 0.3333, 0.0, 0.1164], ["C", 0.1667, 0.1667, 0.1164], ["C", 0.3333, 0.5, 0.1164], ["C", 0.5, 0.8333, 0.1164], ["C", 0.5, 0.3333, 0.1164], ["C", 0.6667, 0.6667, 0.1164], ["C", 0.8333, 0.0, 0.1164], ["C", 0.6667, 0.1667, 0.1164], ["C", 0.8333, 0.5, 0.1164], ["C", 0.0, 0.8333, 0.1164], ["C", 0.0, 0.3333, 0.1164], ["Si", 0.1667, 0.6667, 0.1552], ["Si", 0.3333, 0.0, 0.1552], ["Si", 0.1667, 0.1667, 0.1552], ["Si", 0.3333, 0.5, 0.1552], ["Si", 0.5, 0.8333, 0.1552], ["Si", 0.5, 0.3333, 0.1552], ["Si", 0.6667, 0.6667, 0.1552], ["Si", 0.8333, 0.0, 0.1552], ["Si", 0.6667, 0.1667, 0.1552], ["Si", 0.8333, 0.5, 0.1552], ["Si", 0.0, 0.8333, 0.1552], ["Si", 0.0, 0.3333, 0.1552], ["C", 1.0, 0.5, 0.168], ["C", 0.1667, 0.8333, 0.168], ["C", 0.0, 0.0, 0.168], ["C", 0.1667, 0.3333, 0.168], ["C", 0.3333, 0.6667, 0.168], ["C", 0.3333, 0.1667, 0.168], ["C", 0.5, 0.5, 0.168], ["C", 0.6667, 0.8333, 0.168], ["C", 0.5, 1.0, 0.168], ["C", 0.6667, 0.3333, 0.168], ["C", 0.8333, 0.6667, 0.168], ["C", 0.8333, 0.1667, 0.168], ["Si", 1.0, 0.5, 0.2069], ["Si", 0.1667, 0.8333, 0.2069], ["Si", 0.0, 0.0, 0.2069], ["Si", 0.1667, 0.3333, 0.2069], ["Si", 0.3333, 0.6667, 0.2069], ["Si", 0.3333, 0.1667, 0.2069], ["Si", 0.5, 0.5, 0.2069], ["Si", 0.6667, 0.8333, 0.2069], ["Si", 0.5, 1.0, 0.2069], ["Si", 0.6667, 0.3333, 0.2069], ["Si", 0.8333, 0.6667, 0.2069], ["Si", 0.8333, 0.1667, 0.2069], ["C", 0.1667, 0.6667, 0.2199], ["C", 0.3333, 0.0, 0.2199], ["C", 0.1667, 0.1667, 0.2199], ["C", 0.3333, 0.5, 0.2199], ["C", 0.5, 0.8333, 0.2199], ["C", 0.5, 0.3333, 0.2199], ["C", 0.6667, 0.6667, 0.2199], ["C", 0.8333, 0.0, 0.2199], ["C", 0.6667, 0.1667, 0.2199], ["C", 0.8333, 0.5, 0.2199], ["C", 0.0, 0.8333, 0.2199], ["C", 0.0, 0.3333, 0.2199], ["H", 0.1667, 0.6667, 0.2419], ["H", 0.3333, 0.0, 0.2419], ["H", 0.1667, 0.1667, 0.2419], ["H", 0.3333, 0.5, 0.2419], ["H", 0.5, 0.8333, 0.2419], ["H", 0.5, 0.3333, 0.2419], ["H", 0.6667, 0.6667, 0.2419], ["H", 0.8333, 0.0, 0.2419], ["H", 0.6667, 0.1667, 0.2419], ["H", 0.8333, 0.5, 0.2419], ["H", 0.0, 0.8333, 0.2419], ["H", 0.0, 0.3333, 0.2419], ["Si", 0.3201, 0.3369, 0.896], ["Ca", 0.1262, 0.4754, 0.9374], ["O", 0.9369, 0.9456, 0.6554], ["O", 0.1956, 0.9962, 0.6427], ["N", 0.1674, 0.3553, 0.6009], ["O", 0.7632, 0.2781, 0.7887], ["Si", 0.2171, 0.1394, 0.7571], ["O", 0.6744, 0.8366, 0.9647], ["O", 0.2339, 0.235, 0.7295], ["O", 0.6389, 0.7933, 0.906], ["O", 0.0643, 0.3946, 0.7581], ["N", 0.9264, 0.6919, 0.8876], ["Si", 0.6583, 0.2142, 0.872], ["Ca", 0.7882, 0.9505, 0.8661], ["Si", 0.018, 0.8724, 0.8809], ["N", 0.6209, 0.691, 0.8527], ["O", 0.9629, 0.8871, 0.8502], ["O", 0.7942, 0.4867, 0.9262], ["Ca", 0.4311, 0.4509, 0.72], ["Ca", 0.5733, 0.282, 0.7665], ["O", 0.9749, 0.4972, 0.9675], ["Ca", 0.9801, 0.1669, 0.7398], ["O", 0.6628, 0.34, 0.5973], ["Si", 0.3295, 0.1055, 0.8647], ["O", 0.52, 0.5242, 0.5945], ["O", 0.6564, 0.6128, 0.6392], ["Ca", 0.8435, 0.807, 0.9372], ["Ca", 0.0136, 0.3273, 0.8013], ["Ca", 0.659, 0.1408, 0.6262], ["N", 0.5266, 0.1192, 0.6892], ["Si", 0.4972, 0.9501, 0.6847], ["O", 0.6629, 0.2026, 0.8381], ["Ca", 0.1004, 0.6246, 0.6793], ["Si", 0.6657, 0.6655, 0.6086], ["O", 0.8684, 0.0957, 0.8267], ["O", 0.6468, 0.3207, 0.648], ["O", 0.0365, 0.3753, 0.7049], ["O", 0.3377, 0.2676, 0.8668], ["O", 0.6842, 0.3501, 0.969], ["Si", 0.8588, 0.2818, 0.6953], ["O", 0.8301, 0.6418, 0.9687], ["N", 0.0281, 0.0036, 0.5988], ["O", 0.0072, 0.4825, 0.8982], ["O", 0.4905, 0.3433, 0.6863], ["Ca", 0.4859, 0.658, 0.9428], ["O", 0.8526, 0.1864, 0.6687], ["O", 0.7308, 0.9761, 0.7601], ["O", 0.3254, 0.1504, 0.5976], ["O", 0.1656, 0.3382, 0.9658], ["O", 0.9992, 0.7173, 0.6507], ["Ca", 0.3957, 0.3458, 0.822], ["Ca", 0.7262, 0.767, 0.7459], ["O", 0.6645, 0.8089, 0.5973], ["Ca", 0.1138, 0.1557, 0.9385], ["O", 0.3206, 0.215, 0.916], ["O", 0.2013, 0.964, 0.8818], ["Ca", 0.5134, 0.349, 0.9405], ["Ca", 0.7968, 0.6345, 0.8441], ["Si", 0.1654, 0.5056, 0.6104], ["O", 0.1656, 0.331, 0.9001], ["O", 0.8316, 0.162, 0.5981], ["Si", 0.7585, 0.3498, 0.8184], ["Ca", 0.9878, 0.1536, 0.6269], ["O", 0.1766, 0.3266, 0.8277], ["Ca", 0.6848, 0.0275, 0.9373], ["O", 0.9162, 0.9588, 0.7173], ["Ca", 0.0339, 0.3468, 0.8645], ["N", 0.4611, 0.5059, 0.9027], ["Ca", 0.0754, 0.0771, 0.8208], ["Ca", 0.3458, 0.8191, 0.629], ["O", 0.5119, 0.506, 0.9675], ["Ca", 0.3305, 0.8079, 0.7326], ["Si", 0.0372, 0.8766, 0.6589], ["O", 0.335, 0.168, 0.9665], ["O", 0.1832, 0.9853, 0.7394], ["Si", 0.0227, 0.894, 0.7228], ["O", 0.3198, 0.8372, 0.6852], ["O", 0.6293, 0.5111, 0.7455], ["O", 0.0185, 0.5084, 0.5968], ["O", 0.3092, 0.6518, 0.596], ["O", 0.6641, 0.4296, 0.8144], ["O", 0.7856, 0.1735, 0.7231], ["O", 0.1539, 0.8263, 0.9654], ["Ca", 0.3071, 0.9877, 0.9394], ["O", 0.0938, 0.6203, 0.7277], ["O", 0.1727, 0.5574, 0.6416], ["Si", 0.6179, 0.2986, 0.681], ["O", 0.5581, 0.9279, 0.6552], ["O", 0.8104, 0.6669, 0.595], ["O", 0.4885, 0.9876, 0.5977], ["O", 0.843, 0.1737, 0.965], ["O", 0.3042, 0.5688, 0.7275], ["O", 0.7402, 0.3929, 0.8777], ["Si", 0.569, 0.6547, 0.8846], ["Ca", 0.8483, 0.5236, 0.7369], ["N", 0.7921, 0.3958, 0.6948], ["O", 0.3074, 0.6505, 0.9649], ["Si", 0.8284, 0.4956, 0.9584], ["O", 0.9868, 0.9783, 0.9663], ["O", 0.0858, 0.8867, 0.6921], ["O", 0.4831, 0.1312, 0.8788], ["O", 0.734, 0.1356, 0.8873], ["O", 0.0702, 0.0967, 0.7738], ["O", 0.5009, 0.0046, 0.9633], ["Si", 0.1746, 0.0014, 0.6085], ["Ca", 0.4839, 0.3581, 0.6275], ["O", 0.9706, 0.9616, 0.9022], ["Si", 0.131, 0.4897, 0.7311], ["Ca", 0.8369, 0.521, 0.6271], ["Ca", 0.3107, 0.1063, 0.6947], ["O", 0.9244, 0.7508, 0.7398], ["O", 0.3541, 0.2165, 0.777], ["Si", 0.882, 0.5231, 0.8962], ["Si", 0.6471, 0.0225, 0.737], ["Ca", 0.6778, 0.0433, 0.802], ["O", 0.3074, 0.0896, 0.8323], ["Ca", 0.7594, 0.9393, 0.678], ["N", 0.5715, 0.8967, 0.7116], ["O", 0.9217, 0.4404, 0.8301], ["O", 0.5277, 0.0437, 0.7542], ["O", 0.1795, 0.8569, 0.5967]]}, "definitions": "The barrier for holes is the channel's valence edge less the insulator's, and that for electrons is the insulator's conduction edge less the channel's. By our own rule, the glass's valence edge passes over one filled level for every 20 anions, which in oxides usually puts it 0.2 to 0.7 eV under the highest, and with nitrogen can put it further. Its conduction edge passes over up to as many empty levels that are spread over fewer than ten atoms.", "run_times": ["r²SCAN and HSE06 on the channel's crystal (8 atoms): 8 s on 16 vCPUs (Intel Xeon).", "melt, quench and vibrations of the glass with PET-MAD, 6 runs (117 atoms): 2,469 to 2,604 s each on 4 vCPUs (AMD EPYC).", "r²SCAN relaxation of the glass in the DFT code, 6 runs (117 atoms): 435 to 761 s each on 16 vCPUs (Intel Xeon).", "levels of the glass in the DFT code, once with HSE06 and twice with dielectric-dependent PBE0, 6 runs (117 atoms): 276 to 743 s each on 16 vCPUs (AMD EPYC, Intel Xeon).", "melt and quench of the insulator on the channel with PET-MAD, 10 runs (289 atoms): 979 to 1,492 s each on 16 vCPUs (AMD EPYC, Intel Xeon).", "r²SCAN relaxation of the stack in the DFT code, 10 runs (385 atoms): 269 to 804 s each on 16 vCPUs (AMD EPYC, Intel Xeon)."]}